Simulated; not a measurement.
{"formula": "Ge5TeSe4", "space_group": "C2/m", "property": "electric field gradients and quadrupole couplings", "method": {"name": "r²SCAN", "program": "dft", "known_error": "In our tests on 74 crystals, 83 quadrupole couplings of various elements lay typically 10% from the measured ones, and within 25% four times in five, though small ones can be far off."}, "notes": ["The gradients are for atoms at rest. Vzz is the tensor's principal value of largest size. A coupling is the size of eQVzz/h, for the isotope's tabulated quadrupole moment Q (Stone, IAEA, INDC(NDS)-0833, 2021). A site's number counts its element's sites in the structure's order.", "Spin–orbit coupling is left out, which can move the gradients at and beside Te. In our tests it moved some heavy elements' by next to nothing, and Bi's in Bi₂Se₃ by over half.", "The remaining notes are on the crystal's structure and ground state.", "The ground state's two gaps alone don't show whether spin–orbit coupling has inverted the bands."], "caution": "Some of these results are doubtful; see the notes after them.", "structure": {"cell": {"a": 13.344, "b": 4.028, "c": 9.889, "beta": 119.41}, "sites": [["Ge", "2a", 0, 0, 0], ["Ge", "4i", 0.2057, 0, 0.8047], ["Ge", "4i", 0.4012, 0, 0.6166], ["Te", "2c", 0, 0, 0.5], ["Se", "4i", 0.2017, 0, 0.2914], ["Se", "4i", 0.406, 0, 0.1058]], "relaxed_in": "r²SCAN", "starting_structure": "a calculated one from the Alexandria database"}, "values": {"sites": {"Ge1": {"Vzz_1e21_V_per_m2": -0.59, "asymmetry": 0.13, "Vzz_axis": "towards a neighbouring Se", "isotope": "73Ge", "quadrupole_coupling_size_MHz": 2.8, "highest_NQR_line_MHz": 0.466}, "Ge2": {"Vzz_1e21_V_per_m2": -1.47, "asymmetry": 0.06, "Vzz_axis": "along its bonds to Se and Te", "isotope": "73Ge", "quadrupole_coupling_size_MHz": 6.95, "highest_NQR_line_MHz": 1.16}, "Ge3": {"Vzz_1e21_V_per_m2": 0.58, "asymmetry": 0.15, "Vzz_axis": "towards a neighbouring Se", "isotope": "73Ge", "quadrupole_coupling_size_MHz": 2.76, "highest_NQR_line_MHz": 0.459}, "Te": {"Vzz_1e21_V_per_m2": -4.72, "asymmetry": 0.94}, "Se1": {"Vzz_1e21_V_per_m2": -4.75, "asymmetry": 0.7}, "Se2": {"Vzz_1e21_V_per_m2": 4.5, "asymmetry": 0.02}}}, "ground_state": {"method": "r²SCAN", "program": "dft", "energy_above_hull_meV_per_atom": 104, "magnetic_order": "none"}, "notes_on_the_results": {"notes": ["By Löwdin's projections, Ge1's p orbital along the axis of Vzz holds 0.64 electrons, and the two across it 0.63 each on average; Ge2's p orbital along the axis of Vzz holds 0.68 electrons, and the two across it 0.64 each on average; Ge3's p orbital along the axis of Vzz holds 0.65 electrons, and the two across it 0.68 each on average. These counts move charge from anions to cations, so they compare only between sites with like neighbours, and to about 0.03 electron. In our tests an imbalance of under 0.2 electron followed the gradient poorly.", "Where the asymmetry is near 1, Vzz's sign and axis say little.", "The remaining notes are on the crystal's structure and ground state.", "In r²SCAN, a gap as narrow as this crystal's is often half the real one, or less."]}, "run_times": {"this_property": ["r²SCAN single point with electric field gradients (10 atoms, 189 k-points): 25 s on 4 vCPUs (Intel Xeon).", "r²SCAN single point (10 atoms, 189 k-points): 24 s on 4 vCPUs (AMD EPYC).", "Together these used 3.3 vCPU-minutes."]}}